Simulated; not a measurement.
{"formula": "BaAg2SiTeSe3", "space_group": "P1", "property": "dielectric response", "method": {"name": "r²SCAN perturbation theory for the field, and r²SCAN+rVV10 finite displacements for the vibrations, at 0 K", "program": "dft", "known_error": "In our tests against measurements, in r²SCAN, electronic permittivities over 5, in transition metals' compounds, were typically 16% too high (12 crystals), and static ones under 20 in those compounds were 13% off (10, mostly measured at room temperature)."}, "notes": ["In our tests on crystals that have gaps under 1.5 eV and no Pb or Bi, the electronic permittivity was up to 40% off.", "The indices and the reflectance, at normal incidence, hold well below the gap and above the vibrations, and the polarisability is by Clausius and Mossotti's relation. A single permittivity is a mean over directions, and the single index and the reflectance follow from the mean electronic permittivity. The principal indices are listed lowest first, and the birefringence is their spread.", "Tensors have x along a and y in the plane of a and b, and a Born tensor is that of the atom at its site's listed position, with a row for each direction of the field. An element's sites are numbered in the structure's order.", "The listed frequencies are harmonic, at Γ and transverse, with each degenerate set given once. Stability away from Γ wasn't calculated.", "The static permittivity is for a cell that keeps its shape, so it leaves out any part from a piezoelectric strain.", "The values leave out spin–orbit coupling.", "The remaining notes are on the crystal's structure and ground state.", "r²SCAN+rVV10 puts Cu's and Ag's filled d levels too high, so such a compound's gap is typically 0.6 to 1.1 eV too narrow, and can close."], "caution": "Some of these results are doubtful; see the notes after them.", "values": {"static_permittivity": 13.1, "electronic_permittivity": 7.09, "ionic_permittivity": 6.05, "refractive_index": 2.66, "principal_refractive_indices": [2.531, 2.671, 2.78], "birefringence": 0.249, "reflectance_below_the_gap": 0.206, "electronic_polarisability_Å3_per_formula_unit": 34.7, "static_permittivity_tensor": [[11.5, -1.1, -1.0], [-1.1, 13.2, 1.7], [-1.0, 1.7, 14.8]], "electronic_permittivity_tensor": [[6.79, -0.43, 0.32], [-0.43, 6.97, -0.1], [0.32, -0.1, 7.51]], "born_charges_e": [{"site": "Ag1", "mean": 1.02, "tensor": [[0.9, -0.25, -0.08], [-0.35, 0.7, 0.13], [0.02, -0.03, 1.47]]}, {"site": "Ag2", "mean": 1.26, "tensor": [[1.12, -0.35, 0.13], [-0.3, 1.32, -0.1], [-0.01, -0.07, 1.35]]}, {"site": "Ba", "mean": 2.79, "tensor": [[2.79, 0.13, -0.24], [0.17, 2.88, 0.1], [-0.19, 0.13, 2.7]]}, {"site": "Si", "mean": 2.61, "tensor": [[2.56, 0.11, 0.21], [0.06, 2.62, -0.23], [0.2, -0.27, 2.64]]}, {"site": "Te", "mean": -1.63, "tensor": [[-1.17, -0.16, -0.11], [-0.03, -1.57, 0.05], [0.06, -0.06, -2.16]]}, {"site": "Se1", "mean": -2.06, "tensor": [[-2.54, 0.25, 0.19], [0.26, -1.88, 0.05], [-0.1, 0.14, -1.76]]}, {"site": "Se2", "mean": -2.03, "tensor": [[-1.91, 0.4, -0.17], [0.37, -2.53, -0.35], [-0.22, -0.07, -1.65]]}, {"site": "Se3", "mean": -1.96, "tensor": [[-1.75, -0.13, 0.08], [-0.18, -1.54, 0.35], [0.25, 0.23, -2.59]]}], "infrared_active_frequencies_cm-1": [32, 35, 40, 49, 52, 65, 87, 93, 104, 110, 112, 123, 131, 141, 153, 173, 192, 207, 365, 402, 413], "permittivity_that_each_adds": [0.23, 0.7, 0.55, 0.29, 0.08, 1.43, 0.54, 0.43, 0.29, 0.28, 0.26, 0.04, 0.01, 0.01, 0.15, 0.19, 0.06, 0.0, 0.18, 0.18, 0.14], "other_optical_frequencies_cm-1": [], "highest_polar_longitudinal_frequency_cm-1": 426}, "structure": {"cell": {"a": 6.486, "b": 6.527, "c": 6.603, "alpha": 112.45, "beta": 113.89, "gamma": 100.4}, "sites": [["Ag", "1a", 0, 0, 0], ["Ag", "1a", 0.3846, 0.3573, 0.0105], ["Ba", "1a", 0.1792, 0.6834, 0.4757], ["Si", "1a", 0.7183, 0.2119, 0.5235], ["Te", "1a", 0.3687, 0.8452, 0.1122], ["Se", "1a", 0.0603, 0.1792, 0.5204], ["Se", "1a", 0.6696, 0.544, 0.5099], ["Se", "1a", 0.7223, 0.2203, 0.874]], "relaxed_in": "r²SCAN+rVV10", "starting_structure": "a calculated one from the Open Quantum Materials Database"}, "ground_state": {"method": "r²SCAN+rVV10", "program": "dft", "energy_above_hull_meV_per_atom": 42, "magnetic_order": "none"}, "notes_on_the_results": {"notes": ["The least direct gap is only 0.69 eV in r²SCAN+rVV10, whose gaps are usually too narrow, so the electronic permittivity and the figures that grow with it may be too large. In our tests r²SCAN's ε∞ was 7% above measurement in GaAs, but 29% in Cu₂O, whose band edge has d states.", "Of the 6.05 that the ions add to the mean permittivity, 1.43 comes from the vibration at 65 cm⁻¹ (kinetic energy 56% Ag, 17% Se, 13% Ba and 12% Te), 0.70 from that at 35 cm⁻¹ (52% Ag, 21% Se and 19% Ba) and 0.55 from that at 40 cm⁻¹ (62% Ag, 19% Se and 17% Ba). The lowest vibration that adds 0.1 or more is at 32 cm⁻¹ (42% Ag, 29% Ba, 15% Se and 14% Te), and adds 0.23. The polar vibrations' mean frequency, weighted by what each adds and taken over inverse squares, is 57 cm⁻¹.", "The lowest optical vibration's kinetic energy is 42% Ag, 29% Ba, 15% Se and 14% Te, and the highest one's 82% Si and 18% Se."]}, "run_times": {"this_property": ["r²SCAN+rVV10 finite-difference Γ-point phonons with their ground state (8 atoms, 180 k-points): 4.5 min on 16 vCPUs (AMD EPYC).", "r²SCAN DFPT permittivity and Born charges with their ground state (8 atoms, 180 k-points, 8×8×8 k-mesh for the density and further k-points of its own for the field's response): 6.2 min on 16 vCPUs (AMD EPYC).", "Together these used 2.8 vCPU-hours."]}}